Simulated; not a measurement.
{"formula": "Cs2TlFeF6", "space_group": "Fm-3m", "property": "magnetic ground state among collinear orders", "method": {"name": "r²SCAN+U (U = 2.5 eV on Fe)", "program": "dft", "known_error": "On oxides and halides with a U in our tests, it told rightly whether a magnet has a net moment or is an antiferromagnet in 158 of 184, missed measured ordered moments by 0.3 μB on average, and gave an order to 10 of 11 that really have none. Its competing phases and elements may have used one too. Put on one zero, their energies agreed within 0.13 meV per atom in nine of ten, but about one magnetic run in fifty ended in another state."}, "notes": ["The moments are spins alone, and a site's is that within a sphere whose radius is about 0.4 of its atom's shortest bond.", "The values with spin–orbit coupling rest on a further run, with no atom moved and the spins started along c. All the others leave it out.", "In our tests on five chlorides and bromides, the gap in r²SCAN with a U was up to 1.5 eV too narrow. We have tested no fluoride, whose gap may be several eV too narrow."], "caution": "Some of these results are doubtful; see the notes after them.", "structure": {"cell": {"a": 9.226}, "sites": [["Cs", "8c", 0.25, 0.25, 0.25], ["Tl", "4a", 0, 0, 0], ["Fe", "4b", 0.5, 0.5, 0.5], ["F", "24e", 0.2889, 0, 0]], "relaxed_in": "r²SCAN+U (U = 2.5 eV on Fe)", "starting_structure": "a calculated one from the Materials Project"}, "values": {"magnetic_order": "antiferromagnetic", "kind_of_order_is_decided_in_this_method": true, "net_moment_μB_per_formula_unit": 0.0, "site_moments_μB": {"Fe": [4.08, -4.08], "F": [0.09, -0.09]}, "with_spin_orbit": {"sizes_of_spin_moments_μB": {"Fe": 4.08}}, "without_it_on_the_same_k_points": {"sizes_of_spin_moments_μB": {"Fe": 4.08}}, "list_of_orders": [{"order": "the ground state's order (spins opposed in half of the Fe–Fe pairs at 6.52 Å)", "energy_meV_per_magnetic_atom": -3.5}, {"order": "spins opposed in 2/3 of the Fe–Fe pairs at 6.52 Å", "energy_meV_per_magnetic_atom": -1.1}, {"order": "parallel spins", "energy_meV_per_magnetic_atom": 0}, {"order": "no moments", "energy_meV_per_magnetic_atom": 3520}]}, "ground_state": {"method": "r²SCAN+U", "program": "dft", "energy_above_hull_meV_per_atom": 0}, "notes_on_the_results": {"notes": ["By their coarse meshes of k-points, the list's energies can be several meV off.", "Spins are opposed in half of the Fe–Fe pairs at 6.52 Å and in all at 9.23 Å. The spins form alternating (111) layers, 5.3 Å apart. With its spins parallel, the net moment is 5.00 μB per formula unit, which counts the spin outside the spheres too.", "This is the lowest state found from four collinear starts. The list's distances and energies, per Fe, are from rougher runs with fewer k-points, on the structure relaxed from parallel spins. With the full k-points, and relaxed only where that promised a gain, this state lies 3.6 meV per Fe below parallel spins. Relaxing this order promised next to no gain, so its structure is the one to which the parallel start relaxed. In the list, the state at +3520 is a metal."]}}